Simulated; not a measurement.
{"formula": "Y5Te3", "space_group": "P6_3/mcm", "property": "band gap", "method": {"name": "HSE06, without phonons or spin–orbit coupling", "program": "dft", "known_error": "In our tests HSE06 closed several narrow gaps, of up to 0.3 eV, and an optical one of 0.75 eV. A zero can also be false where the real crystal has a lower symmetry."}, "notes": ["The calculation keeps the crystal's symmetry, so it could miss a gap that needs orbitals or charges to order, or atoms to pair."], "values": {"band_gap_eV": 0.0, "band_gap_with_spin_orbit_eV": null}, "structure": {"cell": {"a": 9.003, "c": 6.13}, "sites": [["Y", "4d", "1/3", "2/3", 0], ["Y", "6g", 0.2568, 0, 0.25], ["Te", "6g", 0.6165, 0, 0.25]], "relaxed_in": "r²SCAN+rVV10", "starting_structure": "a calculated one from the Alexandria database"}, "ground_state": {"method": "r²SCAN+rVV10", "program": "dft", "energy_above_hull_meV_per_atom": 95, "band_gap_eV": 0.0, "band_gap_with_spin_orbit_eV": 0.0, "magnetic_order": "none"}, "notes_on_the_results": {"notes": ["HSE06 with spin–orbit coupling wasn't run, since so plain a metal would have no gap with it either."]}, "run_times": {"this_property": ["HSE06 single point with band energies (16 atoms, 45 k-points, bands at 6 k-points): 95 s on 16 vCPUs (Intel Xeon)."]}}